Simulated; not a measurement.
{"film": "amorphous In–Ga–Zn oxide (In:Ga:Zn = 2:2:1)", "defect": "one added H", "method": "Plane-wave PAW DFT in VASP 6.6.1, with the potentials In_d, Ga_d_GW, Zn, O and H, at 450 eV, in a periodic amorphous cell of about 72 metal atoms, made self-consistent at the one k-point (¼, ¼, ¼). Each run begins with a rough one in PBEsol, which in a charged cell gives a BRMIX warning, as it starts from neutral atoms. Every run is a single point at a structure that r²SCAN relaxed in our DFT code, in a cell that a learned potential had quenched. A defect's structure is a minimum from a search about one site. It needn't be the lowest there, nor its charge the stable one. The cell has one defect for about 100 O, and a uniform background cancels any charge. Its O are matched to the perfect film's by the least movement, which also names any vacant site, and a distance from the defect is from the nearest of that site and its H. r²SCAN and LAK are meta-GGAs, and HSE06 is a screened hybrid. A shift is a core electron's binding energy, as XPS sees it, less its element's mean in the perfect cell. An initial-state shift has no hole, and is that of the depth of r²SCAN's 1s level, for the metals too. A shift with the hole comes from the cost in total energy of taking an electron from one atom's O 1s, In 3d, Ga 2p or Zn 2p shell and out of the cell, while the valence electrons relax, without spin, and the atoms and the other core electrons are held. That cost less the 1s level's depth is set against its mean over eight O, or two atoms of that metal, drawn at random from the perfect cell, and the difference is added to the initial-state shift. A defect's cell is aligned with the perfect one on the levels of the half of the atoms that lie furthest from the defect. The atoms described are any hydroxyl's O, the nearest metal to any H on metal and, where electrons are trapped, the nearby metal or pair of metals whose spheres gain most s electrons in r²SCAN. Beside an H, those must also match the metals that hold the electrons in our DFT code. If that leaves no O or no metal, the most changed one is added, which is that within 4 Å whose 1s level the defect moves most, up or down. In, Ga and Zn count as bonded to O within 2.65, 2.35 and 2.5 Å, and to H within 2.45, 2.2 and 2.25, and H to O within 1.3.", "film's_making": "The film is modelled by 8 cubic, periodic and stoichiometric cells of 168 atoms, with no surface and no hydrogen of their own. A learned potential cooled each from a melt, at 10 K/ps from 1,900 to 700 K, at no pressure. r²SCAN relaxed the cells to zero pressure, though a cube keeps a shear stress of about 1 GPa, and aged them: it put a vacancy (neutral, and +2) or a proton at each O, or a hydride beside each metal atom, relaxed, undid that and relaxed again, and kept any form that was over 0.04 eV lower with no O–O or metal–metal bond. A wider search can still find lower ones. A sputtered or ALD film isn't made so, and its structure may differ.", "known_errors": "An initial-state shift can have the wrong sign beside a defect: in our first 450 or so defects, r²SCAN's hole added 0.4 to 1.0 eV at a hydroxyl, and took 0.3 to 1.0 eV from a metal with trapped electrons, 0.2 ± 0.1 from a hydride's metal and 0.1 ± 0.2 from an O beside a vacancy. Beside a charged defect that was alone, with no free carriers, the shifts would be roughly 0.2 eV higher for each positive charge and lower for each negative one, which can be 100% of them, and that isn't added. The few drawn atoms leave the zero of the shifts with a hole unsure by about 0.04 eV, or 8% of a shift of 0.5 eV. In five defects' cells, a cutoff of 600 eV or four k-points moved r²SCAN's shifts by at most 0.01 eV, or 2% of their mean size. Between gases, such shifts were within about 5% of those of PySCF with all electrons, though each metal had only two or three gases. No larger cell was tried, and no second code has repeated a film.", "lab_check": "Against hydroxyls' measured O 1s shifts in eight crystalline hydroxides and oxyhydroxides, r²SCAN's were 14% (0.16 eV) off on average, mostly too small, which passes our bar of 25%. LAK's and HSE06's were 12% off. In amorphous InGaZnO₄, ZnGa₂O₄ and ZnAl₂O₄, seven separations of O 1s from a metal's line, less the same in that metal's own oxide, were 92% (0.23 eV) off in r²SCAN, which misses that bar, though the sources themselves scatter by 0.1 to 0.3 eV. The shifts of metal–metal bonds in GaSe and InSe had the right sign and were 33% too small, but are too few for a test. No shift at a vacancy or a hydride was checked.", "series": "XPS shifts: added H atoms in amorphous In–Ga–Zn oxide (In:Ga:Zn = 2:2:1)", "cell": {"name": "cell 7, site 88", "atoms_with_no_defect": "In28 Ga28 Zn14 O98", "side_Å": 12.85, "film's_density_g/cm³": 5.88}, "charge": "+1", "hydrogen_is": "a hydroxyl", "atoms_within_4_Å_of_the_defect_or_described_below,_by_their_numbers_in_this_cell,_xyz_in_Å": "H 168: 0.00 0.00 0.00; O 151: 0.68 -0.66 0.24; O 117: -1.40 1.07 -0.83; O 113: -0.50 1.08 2.04; Zn 56: 1.51 0.26 1.83; In 8: 0.98 -1.40 -1.71; Zn 62: -1.61 -0.54 1.95; Ga 41: -1.24 2.26 0.66; O 135: 0.61 2.77 -0.07; O 96: 1.52 0.74 -2.36; Zn 61: -0.37 1.29 -2.60; O 82: -2.71 -1.15 0.48; O 97: -1.02 -2.37 -1.78; Ga 38: -3.02 0.62 -1.48; O 104: -0.31 -1.65 3.00; Ga 44: -2.15 -2.69 -0.34; O 131: 2.72 1.80 1.76; O 103: -0.82 -0.29 -3.66; O 88: 2.75 -2.60 -1.12; Ga 54: 1.79 3.34 1.28", "atoms": [{"line": "O 1s of atom 151", "is": "a hydroxyl's O", "neighbours_(and_how_many_O_each_metal_has)": "Zn at 2.02 Å (4 O), In at 2.12 Å (5 O); H at 0.978 Å", "from_the_defect_Å": 0.98, "in_the_perfect_film": "Zn at 1.90 Å (3 O), In at 2.05 Å (5 O), Zn at 2.09 Å (4 O)", "moved_from_there_Å": 0.39, "initial-state_shift_in_r²SCAN_eV": 0.73, "of_which_the_change_from_the_perfect_film_eV": 1.07, "shift_with_the_hole_eV": {"r²SCAN": 1.35, "LAK": 1.49, "HSE06": 1.35}}, {"line": "Zn 2p of atom 62", "is": "the most changed metal within 4 Å", "neighbours": "O at 1.94, 1.97, 2.00 and 2.00 Å; nearest metal Ga at 3.05 Å", "from_the_defect_Å": 2.59, "in_the_perfect_film": "O at 1.93, 1.95, 2.02 and 2.09 Å; nearest metal Zn at 2.92 Å", "moved_from_there_Å": 0.64, "initial-state_shift_in_r²SCAN_eV": 0.25, "of_which_the_change_from_the_perfect_film_eV": 0.32, "shift_with_the_hole_eV": {"r²SCAN": 0.27, "LAK": 0.28, "HSE06": 0.3}}], "other_atoms_within_4_Å": {"columns": "the atom (and its neighbours), its distance from the defect in Å, its initial-state shift in r²SCAN, and the change in that from the perfect film, in eV", "rows": ["O 117 (Ga2Zn) 1.95 0.28 0.16", "O 113 (Ga2Zn2, was Ga2Zn) 2.36 0.58 0.40", "Zn 56 (4 O, was 3 O) 2.39 0.38 -0.09", "In 8 (5 O) 2.42 0.58 0.18", "Ga 41 (5 O) 2.66 -0.11 0.10", "O 135 (InGa2Zn) 2.84 -0.43 -0.03", "O 96 (In3Zn) 2.90 -0.03 -0.03", "Zn 61 (4 O) 2.93 0.02 0.06", "O 82 (GaZn2) 2.98 0.25 0.23", "O 97 (InGa2) 3.14 0.39 0.17", "Ga 38 (4 O) 3.42 0.33 0.10", "O 104 (InGa2Zn) 3.44 0.11 0.10", "Ga 44 (4 O) 3.46 0.52 0.15", "O 131 (Ga2Zn) 3.71 0.03 -0.14", "O 103 (GaZn2) 3.76 -0.41 0.06", "O 88 (In4) 3.95 0.39 0.10", "Ga 54 (5 O) 4.00 -0.28 -0.09"]}, "initial-state_shifts_in_r²SCAN_of_the_cell's_97_O_other_than_a_hydroxyl's": {"mean_change_from_the_perfect_film_of_the_10_within_4_Å_eV": 0.1, "greatest_eV": {"here": 1.24, "at_the_same_sites_in_the_perfect_film": 1.21}, "number_over_+0.8_eV": {"here": 3, "at_the_same_sites_in_the_perfect_film": 3}}, "rough_addition_to_the_shifts_beside_the_defect_if_it_were_alone,_with_no_background_or_free_carriers,_as_a_point_charge_in_the_film's_calculated_static_permittivity_eV": 0.21, "mean_seconds_for_one_hole_on_16_vCPUs,_with_the_last_two_starting_from_r²SCAN's_orbitals": {"the start in PBEsol": 278, "r²SCAN": 427, "LAK": 482, "HSE06": 2814}, "run_times": ["r²SCAN ground state, with core levels and field gradients, in VASP, 2 runs (168 to 169 atoms): 848 to 879 s each on 16 vCPUs (AMD EPYC, Intel Xeon).", "single points with a core hole in r²SCAN, then LAK, then HSE06, in VASP, 2 runs (169 atoms): 3,644 to 4,363 s each on 16 vCPUs (AMD EPYC, Intel Xeon).", "LAK ground state, with core levels and field gradients, in VASP (169 atoms): 844 s on 16 vCPUs (Intel Xeon).", "HSE06 ground state, with core levels and field gradients, in VASP (169 atoms): 3,134 s on 16 vCPUs (Intel Xeon)."]}